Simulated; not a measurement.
{"formula": "La2FeRhGe4", "space_group": "Amm2", "property": "magnetic moments under pressure", "method": {"name": "r²SCAN, from cells of slightly less and more volume with the shape and atoms relaxed, at 0 K", "program": "dft", "known_error": "In our tests of r²SCAN on three strongly magnetic metals, the net moment's fall with pressure was within 12% of the measured one in two of them, but three times too small in YFe₂, and in 29 crystals whose d ln m/d ln V was 1 or more, another meta-GGA found no magnetic order in half, and typically differed by a factor of two in the rest."}, "notes": ["The remaining notes are on the crystal's structure and ground state.", "r²SCAN puts the magnetic metals Cr, Fe and Co too low in energy beside many of their compounds, so one that has been made can seem unstable, most of all where that element is among its competing phases.", "r²SCAN can give a metal moments that are too large, or that the real one lacks, and can choose the wrong order."], "caution": "The crystal's structure or ground state is in some doubt; see the notes after the results.", "values": {"log_moment_slope_with_log_volume": 0.63, "hydrostatic_bulk_modulus_GPa": 93.6}, "structure": {"cell": {"a": 4.299, "b": 4.29, "c": 17.716}, "sites": [["La", "2a", 0, 0, 0], ["La", "2b", 0.5, 0, 0.2101], ["Fe", "2a", 0, 0, 0.3583], ["Rh", "2b", 0.5, 0, 0.8547], ["Ge", "2a", 0, 0, 0.6426], ["Ge", "2a", 0, 0, 0.7897], ["Ge", "2b", 0.5, 0, 0.4227], ["Ge", "2b", 0.5, 0, 0.569]], "relaxed_in": "r²SCAN", "starting_structure": "a calculated one from the Open Quantum Materials Database"}, "ground_state": {"method": "r²SCAN", "program": "dft", "energy_above_hull_meV_per_atom": 52, "magnetic_order": "antiferromagnetic"}, "notes_on_the_results": {"notes": ["With 2% less and more volume (steps of 0.02 in ln V), and the shape and atoms relaxed, in the same magnetic order, the pressure changes by +1.96 and −1.79 GPa, which is a bulk modulus of 93.6 GPa. Each 1% of volume changes a by 0.30%, b by 0.35% and c by 0.35%.", "The integral of the spin density's size, which is 0.40 μB per atom, changes by −1.32% when squeezed and by +1.19% when stretched, so d ln m/d ln V is 0.63.", "The remaining notes are on the crystal's structure and ground state.", "In its magnetic order, a distortion shifts atoms by up to 0.04 Å, which is averaged out in the structure that is given."]}, "run_times": {"this_property": ["r²SCAN relaxation in a fixed cell, 9 runs (32 atoms, 144 k-points, spin-polarised): from 2.7 min (2 steps) to 16 min (5 steps) on 16 vCPUs, summing to 61 min."]}}